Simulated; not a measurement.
{"formula": "MgFeRh4Al2", "space_group": "P4/mmm", "property": "relaxed structure and formation energy", "method": {"name": "r²SCAN", "program": "dft", "known_error": "On magnetic metals in our tests, it missed measured formation enthalpies by 0.08 eV per atom and volumes by 2% on average. Its competing phases and elements may have used one too. Put on one zero, their energies agreed within 0.13 meV per atom in nine of ten, but about one magnetic run in fifty ended in another state."}, "notes": ["A learned potential took the relaxation's first steps, and DFT finished it. No distortion of lower symmetry was looked for, except any that an order of spins or orbitals brings, so the crystal may be unstable against one.", "The hull is built from a list of measured and predicted phases of these elements, in the same method. Most of those were relaxed by a learned potential and then loosely by DFT, which in a few left the potential's cell as it was.", "In our tests the cohesive energies of 22 transition metals missed by 0.4 eV per atom on average, and a compound carries its elements' errors in proportion.", "The states at the Fermi level are averaged over about 0.1 eV.", "A label such as Al1 counts that element's sites, in the structure's order.", "Our list of phases has no other structure of this formula, so none was compared.", "r²SCAN puts the magnetic metals Cr, Fe and Co too low in energy beside many of their compounds, so one that has been made can seem unstable, most of all where that element is among its competing phases. In our tests, the formation energies of CoSb, Co₂P, Zr₂Co, HfCo₂, FeGe, FeSi and Cr₃Si lay about 0.1 to 0.2 eV per atom above measured ones, but those of Pt's alloys with Cr or Fe (CrPt₃, FePt, FePt₃ and Fe₃Pt) lay about as far below.", "r²SCAN can give a metal moments that are too large, or that the real one lacks, and can choose the wrong order."], "values": {"formation_energy_eV_per_atom": -0.831, "energy_above_hull_meV_per_atom": 0, "cohesive_energy_eV_per_atom": 5.25, "band_gap_eV": 0.0, "states_at_fermi_level_per_eV_per_atom": 0.16, "unenhanced_sommerfeld_coefficient_mJ_per_K2_per_mol_of_atoms": 0.38, "density_g_per_cm3": 8.38, "volume_Å3_per_atom": 13.51, "magnetic_order": "ferromagnetic", "kind_of_order_is_decided_in_this_method": true, "net_moment_μB_per_formula_unit": 4.48, "dimensions_of_bonding": 3, "is_polar": false, "nearest_neighbours_Å": {"Fe–Rh": 2.58, "Rh–Al": 2.58, "Mg–Rh": 2.62}, "neighbours": {"Mg": "8 Rh at 2.62 Å and 6 Al (4 at 3.00 and 2 at 3.01 Å)", "Fe": "8 Rh at 2.58 Å and 6 Al (4 at 3.00 and 2 at 3.01 Å)", "Rh": "2 Fe at 2.58 Å, 4 Al (2 at 2.58 and 2 at 2.62 Å), 2 Mg at 2.62 Å and 6 Rh (1 at 2.93, 4 at 3.00 and 1 at 3.08 Å)", "Al1": "8 Rh at 2.58 Å, 4 Fe at 3.00 Å and 2 Mg at 3.01 Å", "Al2": "8 Rh at 2.62 Å, 4 Mg at 3.00 Å and 2 Fe at 3.01 Å"}, "lowest_mixture_of_other_formulas": [{"formula": "MgRh4Al3", "space_group": "P4/mmm", "share_of_atoms": 0.5, "formation_energy_eV_per_atom": -1.063, "structure_is_from": "Alexandria"}, {"formula": "MgFe2Rh4Al", "space_group": "P4/mmm", "share_of_atoms": 0.5, "formation_energy_eV_per_atom": -0.597, "structure_is_from": "OQMD"}], "energy_above_that_mixture_meV_per_atom": -1}, "structure": {"cell": {"a": 4.24, "c": 6.012}, "sites": [["Mg", "1a", 0, 0, 0], ["Fe", "1d", 0.5, 0.5, 0.5], ["Rh", "4i", 0, 0.5, 0.2563], ["Al", "1b", 0, 0, 0.5], ["Al", "1c", 0.5, 0.5, 0]], "relaxed_in": "r²SCAN", "before_relaxation": {"source": "a calculated one from the Open Quantum Materials Database", "space_group": "P4/mmm", "cell": {"a": 4.277, "c": 6.054}, "sites": [["Mg", "1a", 0, 0, 0], ["Fe", "1d", 0.5, 0.5, 0.5], ["Rh", "4i", 0, 0.5, 0.2568], ["Al", "1b", 0, 0, 0.5], ["Al", "1c", 0.5, 0.5, 0]]}}, "notes_on_the_results": {"notes": ["The formation energy is relative to hcp Mg, ferromagnetic bcc Fe, fcc Rh and fcc Al.", "The relaxed crystal is itself among the listed phases, one from OQMD."]}, "run_times": {"relaxation_and_ground_state": ["The learned potential PET-OMat, first guess at the structure, which DFT may not use (8 atoms): 6 s on 4 vCPUs (AMD EPYC).", "r²SCAN single point, 10 runs: from 8 s (8 atoms, 392 k-points, light settings) to 25 s (16 atoms, 200 k-points, spin-polarised, light settings) on 4 vCPUs (AMD EPYC), summing to 2.8 min.", "r²SCAN single point, 4 runs (spin-polarised): from 10 s (16 atoms, 250 k-points, light settings) to 14 s (32 atoms, 98 k-points, light settings) on 16 vCPUs (AMD EPYC), summing to 49 s.", "r²SCAN relaxation, 3 runs (spin-polarised): from 10 s (8 atoms, 360 k-points, 6 steps) to 17 s (16 atoms, 392 k-points, 4 steps) on 16 vCPUs (AMD EPYC), summing to 38 s.", "r²SCAN single point (8 atoms, 392 k-points, spin-polarised, light settings): 24 s on 4 vCPUs (AMD EPYC).", "r²SCAN single point with band energies (8 atoms, 810 k-points, bands at 207 k-points, spin-polarised): 19 s on 16 vCPUs (AMD EPYC).", "Together these used 42 vCPU-minutes."]}}